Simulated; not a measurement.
{"formula": "Pt3Au2Ga8", "space_group": "Cmmm", "property": "plasma frequency and Fermi velocity", "method": {"name": "r²SCAN", "program": "The DFT code and BoltzTraP2 26.3.1", "known_error": "In our tests on 28 metals, its plasma frequencies missed the measured ones by 13% in the median and were mostly too high, most of all in the magnets Fe and FeSn, at 1.7 and 2.6 times the measured."}, "notes": ["BoltzTraP2 interpolated the bands from 5244 irreducible k-points. The sums over the Fermi surface are at 300 K, without spin–orbit coupling. The plasma frequency is Drude's, unscreened. All electrons are taken to have one mean free path λ, which isn't calculated. Correlations that make electrons heavier are left out."], "structure": {"cell": {"a": 8.566, "b": 12.447, "c": 4.245}, "sites": [["Pt", "2a", 0, 0, 0], ["Pt", "4h", 0.248, 0, 0.5], ["Au", "4i", 0, 0.2572, 0], ["Ga", "4j", 0, 0.1312, 0.5], ["Ga", "4j", 0, 0.3851, 0.5], ["Ga", "8p", 0.2443, 0.3761, 0]], "relaxed_in": "r²SCAN", "starting_structure": "a calculated one from the Alexandria database"}, "values": {"plasma_frequency_eV": 5.25, "rms_fermi_velocity_1e5_m_per_s": 7.84, "resistivity_times_mean_free_path_1e-16_ohm_m2": 15.1, "lowest_plasma_frequency_eV": 4.76, "highest_plasma_frequency_eV": 5.58, "resistivity_times_mean_free_path_along_best_axis_1e-16_ohm_m2": 13.4, "resistivity_times_mean_free_path_along_worst_axis_1e-16_ohm_m2": 17.7}, "ground_state": {"method": "r²SCAN", "program": "dft", "energy_above_hull_meV_per_atom": 105, "magnetic_order": "none"}, "notes_on_the_results": {"notes": ["The plasma frequency is 5.58 eV along c, 5.38 along b and 4.76 along a, with a root mean square of 5.25. On their own k-mesh, these sums have 0.30 states per eV and atom at the Fermi level.", "The resistivity times λ is 13.4 × 10⁻¹⁶ Ω m² along c, 14.9 along b and 17.7 along a, with a harmonic mean of 15.1.", "The remaining notes are on the crystal's structure and ground state.", "The crystal's relaxation began in space group P2/m with 13 atoms in the primitive cell, and ended within 0.03 Å of the higher symmetry of space group Cmmm."]}, "run_times": {"this_property": ["r²SCAN single point with band energies, 14 runs (13 atoms, 224 k-points): from 16 s (bands at 320 k-points) to 1.8 min (bands at 944 k-points) on 16 vCPUs, summing to 12 min.", "BoltzTraP2, band interpolation and Boltzmann transport, 4 runs (13 atoms, 7 bands): from 8 s (100 irreducible k-points) to 20 s (1,887 irreducible k-points) on 4 vCPUs (Intel Xeon), summing to 49 s.", "BoltzTraP2, band interpolation and Boltzmann transport (13 atoms, 7 bands, 5,244 irreducible k-points): 84 s on 32 vCPUs (AMD EPYC).", "Together these used 3.9 vCPU-hours."]}}